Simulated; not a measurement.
{"formula": "LaAuBi2", "space_group": "P4/nmm", "property": "relaxed structure and formation energy", "method": {"name": "r²SCAN+rVV10", "program": "our DFT code", "known_error": "On compounds with a large volume per atom in our tests, it missed measured formation enthalpies by 0.06 eV per atom and volumes by 1.7% on average."}, "notes": ["A learned potential took the relaxation's first steps, and DFT finished it. No distortion of lower symmetry was looked for, except any that an order of spins or orbitals brings, so the crystal may be unstable against one.", "The values with spin–orbit coupling rest on a further run, with no atom moved. All the others leave it out. In our tests on six compounds, our DFT code and VASP differed by 0.01 eV per atom on average in the coupling's effect on the formation energy.", "The hull is built from a list of measured and predicted phases of these elements, in the same method. Most of those were relaxed by a learned potential and then loosely by DFT, which in a few left the potential's cell as it was.", "In our tests the cohesive energies of 22 transition metals missed by 0.4 eV per atom on average, and a compound carries its elements' errors in proportion.", "Without spin–orbit coupling, which lowers free atoms of Tl, Pb, Bi and Po, the cohesive energy is too high.", "The states at the Fermi level are averaged over about 0.1 eV.", "A label such as Bi1 counts that element's sites, in the structure's order.", "The formation energy is relative to double hcp La, fcc Au and rhombohedral Bi."], "caution": "Some of these results are doubtful; see the notes after them.", "structure": {"origin_choice": 2, "cell": {"a": 4.671, "c": 10.134}, "sites": [["La", "2c", 0.25, 0.25, 0.2373], ["Au", "2a", 0.75, 0.25, 0], ["Bi", "2b", 0.75, 0.25, 0.5], ["Bi", "2c", 0.25, 0.25, 0.82]], "relaxed_in": "r²SCAN+rVV10", "before_relaxation": {"source": "a calculated one from the Materials Project", "space_group": "P4/nmm", "origin_choice": 2, "cell": {"a": 4.737, "c": 10.15}, "sites": [["La", "2c", 0.25, 0.25, 0.2334], ["Au", "2a", 0.75, 0.25, 0], ["Bi", "2b", 0.75, 0.25, 0.5], ["Bi", "2c", 0.25, 0.25, 0.8138]]}}, "values": {"formation_energy_eV_per_atom": -0.734, "energy_above_hull_meV_per_atom": 54, "cohesive_energy_eV_per_atom": 4.02, "band_gap_eV": 0.0, "states_at_fermi_level_per_eV_per_atom": 0.37, "unenhanced_sommerfeld_coefficient_mJ_per_K2_per_mol_of_atoms": 0.88, "density_g_per_cm3": 11.32, "volume_Å3_per_atom": 27.64, "magnetic_order": "none", "formation_energy_with_spin_orbit_eV_per_atom": -0.721, "band_gap_with_spin_orbit_eV": 0.0, "states_at_fermi_level_with_spin_orbit_per_eV_per_atom": 0.32, "dimensions_of_bonding": 3, "is_polar": false, "nearest_neighbours_Å": {"Au–Bi": 2.96, "Bi–Bi": 3.3, "La–Au": 3.35}, "neighbours": {"La": "4 Au at 3.35 Å and 8 Bi (4 at 3.35 and 4 at 3.54 Å) [distorted cuboctahedron; 1 more Bi at 4.23 Å]", "Au": "4 Bi at 2.96 Å, 4 Au at 3.30 Å and 4 La at 3.35 Å", "Bi1": "4 Bi at 3.30 Å and 4 La at 3.54 Å", "Bi2": "4 Au at 2.96 Å and 4 La at 3.35 Å"}, "lowest_mixture_of_other_formulas": [{"formula": "La3Au3Bi4", "space_group": "I-43d", "share_of_atoms": 0.833, "formation_energy_eV_per_atom": -0.946, "structure_is_from": "the Materials Project"}, {"formula": "Bi", "share_of_atoms": 0.167}], "energy_above_that_mixture_meV_per_atom": 54}, "notes_on_the_results": {"notes": ["Learned potentials relaxed some other structures of this formula and put them higher, and DFT didn't calculate them, so one may still be lower. The nearest is in space group I4/mmm, and is estimated to lie about 15 meV per atom higher.", "The relaxed crystal is itself among the listed phases, one from the Materials Project, and the Materials Project or the COD lists a sample in its space group.", "No lower state came from starting with parallel or opposed spins."]}, "run_times": {"relaxation_and_ground_state": ["Our DFT code, r²SCAN+rVV10 single point, 7 runs (8 atoms): from 10 s (144 k-points, light settings) to 51 s (144 k-points, spin-polarised, light settings) on 4 vCPUs, summing to 3.4 min.", "Our DFT code, r²SCAN+rVV10 single point, 3 runs (16 atoms, 72 k-points, spin-polarised, light settings): 20 to 51 s each on 16 vCPUs, summing to 1.8 min.", "Our DFT code, r²SCAN+rVV10 relaxation (8 atoms, 192 k-points, 7 steps): 41 s on 16 vCPUs (AMD EPYC).", "Our DFT code, r²SCAN+rVV10 single point with band energies (8 atoms, 196 k-points, bands at 121 k-points): 12 s on 16 vCPUs (AMD EPYC).", "Our DFT code, r²SCAN+rVV10 single point with density of states (8 atoms, 72 k-points, 576-point k-mesh for the density of states): 14 s on 4 vCPUs (AMD EPYC).", "Our DFT code, r²SCAN+rVV10+SOC single point with density of states (8 atoms, 72 k-points, 576-point k-mesh for the density of states): 1.8 min on 16 vCPUs (Intel Xeon).", "Together these used 86 vCPU-minutes."]}}